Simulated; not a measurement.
{"formula": "Ti3NbGa2", "space_group": "P-3m1", "property": "electric field gradients and quadrupole couplings", "method": {"name": "r²SCAN", "program": "dft", "known_error": "In our tests on 74 crystals, none a known magnet or with a U, 83 quadrupole couplings lay typically 10% from the measured ones, but small ones can be far off, and in four salts with nearly degenerate d orbitals Fe's Mössbauer splittings were mostly 1.6 to 3 times too large."}, "notes": ["The gradients are for atoms at rest. Vzz is the tensor's principal value of largest size. A coupling is the size of eQVzz/h, for the isotope's tabulated quadrupole moment Q (Stone, IAEA, INDC(NDS)-0833, 2021). A site's number counts its element's sites in the structure's order.", "The gradients are those of the magnetic state, whose order, uneven filling of the orbitals or slight distortion can give a site a gradient or an asymmetry that the structure's symmetry forbids. Where it makes a site's atoms differ, the largest is given. An NQR line leaves out the hyperfine field of that order, which would split it."], "caution": "Some of these results are doubtful; see the notes after them.", "values": {"sites": {"Ti1": {"Vzz_1e21_V_per_m2": -1.55, "asymmetry": 0.07, "isotope": "49Ti", "quadrupole_coupling_size_MHz": 9.28, "highest_NQR_line_MHz": 1.99}, "Ti2": {"Vzz_1e21_V_per_m2": 2.91, "asymmetry": 0.04, "isotope": "49Ti", "quadrupole_coupling_size_MHz": 17.4, "highest_NQR_line_MHz": 3.73}, "Nb": {"Vzz_1e21_V_per_m2": 3.98, "asymmetry": 0.14, "isotope": "93Nb", "quadrupole_coupling_size_MHz": 30.8, "highest_NQR_line_MHz": 5.13}, "Ga": {"Vzz_1e21_V_per_m2": 2.05, "asymmetry": 0.02, "Vzz_axis": "along c (towards a neighbouring Ti)", "isotope": "69Ga", "quadrupole_coupling_size_MHz": 8.46, "highest_NQR_line_MHz": 4.23}}}, "structure": {"cell": {"a": 4.538, "c": 5.419}, "sites": [["Ti", "1a", 0, 0, 0], ["Ti", "2d", "1/3", "2/3", 0.2708], ["Nb", "1b", 0, 0, 0.5], ["Ga", "2d", "1/3", "2/3", 0.7639]], "relaxed_in": "r²SCAN", "starting_structure": "a guess, made by putting other elements into another crystal's structure, and relaxing or resizing it with learned potentials"}, "ground_state": {"method": "r²SCAN", "program": "dft", "energy_above_hull_meV_per_atom": 0, "magnetic_order": "antiferromagnetic"}, "notes_on_the_results": {"notes": ["By Löwdin's projections, Ga's p orbital along the axis of Vzz holds 0.89 electrons, and the two across it 0.94 each on average. These counts move charge from anions to cations, so they compare only between sites with like neighbours, and to about 0.03 electron. In our tests an imbalance of under 0.2 electron followed the gradient poorly.", "At Ti1, Ti2 and Nb, a coarser mesh of k-points may change the gradient by up to a quarter, or by 0.04 × 10²¹ V/m² where it is small.", "The remaining notes are on the crystal's structure and ground state.", "DFT often gives a metal weak moments that the real one lacks, so this one's may not be real."]}, "run_times": {"this_property": ["r²SCAN single point with electric field gradients, 2 runs (12 atoms, spin-polarised): 75 s (896 k-points) and 84 s (448 k-points) on 16 vCPUs (AMD EPYC).", "r²SCAN single point (12 atoms, 486 k-points, spin-polarised): 69 s on 16 vCPUs (AMD EPYC).", "Together these used 61 vCPU-minutes."]}}